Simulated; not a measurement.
{"formula": "Li2MgN2H2", "space_group": "Pbcn", "property": "effective masses", "method": {"name": "r²SCAN without spin–orbit coupling or phonons, as the bare bands' conductivity masses, averaged over each edge's carriers at 300 K", "program": "The DFT code and BoltzTraP2 26.3.1", "known_error": "In our tests against HSE06 with spin–orbit coupling, r²SCAN's mean masses were 8% off for the electrons of 12 semiconductors and 13% off for the holes of nine, which were mostly too light."}, "notes": ["A carrier's mass is the harmonic mean over directions.", "The distance to the next band is the least at one k-point, among the states within 0.1 eV of the edge.", "The remaining notes are on the crystal's structure and ground state.", "The gap in r²SCAN is typically 20 to 30% too narrow, by our tests."], "values": {"electron_mass_mₑ": 0.41, "electron_masses_by_direction_mₑ": {"along c": 0.37, "along a": 0.41, "along b": 0.47}, "electron_density_of_states_mass_mₑ": 0.41, "effective_density_of_conduction_states_at_300_K_per_cm3": 6.5e+18, "conduction_bottom_at": "Γ", "distance_to_the_next_conduction_band_eV": 1.03, "hole_mass_mₑ": 1.3, "hole_masses_by_direction_mₑ": {"along c": 0.72, "along b": 1.9, "along a": 2.6}, "hole_density_of_states_mass_mₑ": 1.4, "effective_density_of_valence_states_at_300_K_per_cm3": 4.4e+19, "valence_top_at": "Γ", "distance_to_the_next_valence_band_eV": 0.15}, "structure": {"cell": {"a": 5.069, "b": 9.612, "c": 5.161}, "sites": [["Li", "4c", 0, 0.0109, 0.25], ["Li", "4c", 0, 0.2538, 0.25], ["Mg", "4c", 0, 0.7378, 0.25], ["N", "8d", 0.2277, 0.1408, 0.0024], ["H", "8d", 0.1638, 0.4442, 0.4469]], "relaxed_in": "r²SCAN", "starting_structure": "a calculated one from the Materials Project"}, "ground_state": {"method": "r²SCAN", "program": "dft", "energy_above_hull_meV_per_atom": 0, "magnetic_order": "none"}, "run_times": {"this_property": ["r²SCAN single point with band energies, 6 runs (28 atoms, 48 k-points): from 4 s (bands at 50 k-points) to 21 s (bands at 251 k-points) on 16 vCPUs, summing to 70 s.", "BoltzTraP2, band interpolation and Boltzmann transport (28 atoms, 5 bands, 551 irreducible k-points): 13 s on 4 vCPUs (Intel Xeon).", "Together these used 20 vCPU-minutes."]}}